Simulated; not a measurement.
{"formula": "Y4CoAu", "space_group": "P-1", "property": "altermagnetism and spin splitting", "method": {"name": "r²SCAN", "program": "dft", "known_error": "Its classing of a given order agreed with a second analysis for all 137 antiferromagnets in our tests, so it is as sure as the calculated order and structure."}, "notes": ["The values leave out spin–orbit coupling.", "The remaining notes are on the crystal's structure and ground state.", "r²SCAN puts the magnetic metals Cr, Fe and Co too low in energy beside many of their compounds, so one that has been made can seem unstable, most of all where that element is among its competing phases.", "r²SCAN can give a metal moments that are too large, or that the real one lacks, and can choose the wrong order."], "caution": "The crystal's structure or ground state is in some doubt; see the notes after the results.", "structure": {"cell": {"a": 6.274, "b": 7.37, "c": 7.765, "alpha": 109.77, "beta": 100.64, "gamma": 104.75}, "sites": [["Y", "2i", 0.017, 0.36, 0.2302], ["Y", "2i", 0.1851, 0.8546, 0.2735], ["Y", "2i", 0.3682, 0.1612, 0.9696], ["Y", "2i", 0.3823, 0.3821, 0.6547], ["Co", "2i", 0.2498, 0.5053, 1], ["Au", "2i", 0.3694, 0.783, 0.6244]], "relaxed_in": "r²SCAN", "starting_structure": "a calculated one from the Alexandria database"}, "values": {"is_altermagnet": false, "largest_spin_moment_within_a_sphere_μB": 1.14}, "ground_state": {"method": "r²SCAN", "program": "dft", "energy_above_hull_meV_per_atom": 68, "magnetic_order": "antiferromagnetic"}, "notes_on_the_results": {"notes": ["In the calculated order, spins are parallel out to 6.27 Å, and opposed in all of the Co–Co pairs at 7.17 Å and in all at 7.31 Å. The real crystal's pattern can be another.", "It isn't an altermagnet, since a translation takes one spin's atoms to the other's, which makes the two spins' bands the same at every k-point. None of the orders that were searched is one.", "The remaining notes are on the crystal's structure and ground state.", "The crystal's relaxation began in space group C2/c with 12 atoms in the primitive cell, and didn't keep that symmetry.", "Against the structure on which the magnetic orders were first compared, the lowest one's relaxation strains the crystal by up to 8.2% and shifts atoms by up to 0.20 Å."]}}